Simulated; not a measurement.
{"formula": "CrPt6Au", "space_group": "P4/mmm", "property": "magnetic ground state among collinear orders", "method": {"name": "r²SCAN", "program": "dft", "known_error": "On metals of V to Ni other than oxides and halides in our tests, it told rightly whether a magnet has a net moment or is an antiferromagnet in 82 of 96, made strong magnets' net moments 14% too large on average, and gave moments to 13 of 22 that have no magnetic order. Its competing phases and elements may have used any of our builds. Put on one zero, their energies agreed within 0.13 meV per atom in nine of ten, but about one magnetic run in fifty ended in another state."}, "notes": ["The moments are spins alone, and a site's is that within a sphere whose radius is about 0.4 of its atom's shortest bond.", "The values with spin–orbit coupling rest on a further run, with no atom moved and the spins started along c. All the others leave it out.", "r²SCAN puts the magnetic metals Cr, Fe and Co too low in energy beside many of their compounds, so one that has been made can seem unstable, most of all where that element is among its competing phases.", "Plain r²SCAN's moments in the antiferromagnetic metals that we tested were about right where the measured ones are large, but 1 to 2 μB too high where those are about 2 μB or less. Plain r²SCAN also gives moments, small or large, to many metals that have no magnetic order."], "caution": "Some of these results are doubtful; see the notes after them.", "values": {"magnetic_order": "antiferromagnetic", "kind_of_order_is_decided_in_this_method": true, "net_moment_μB_per_formula_unit": 0.0, "site_moments_μB": {"Cr": [2.98, -2.98]}, "with_spin_orbit": {"sizes_of_spin_moments_μB": {"Cr": 2.98}}, "without_it_on_the_same_k_points": {"sizes_of_spin_moments_μB": {"Cr": 2.98}}, "list_of_orders": [{"order": "the ground state's order (spins opposed in all of the Cr–Cr pairs at 3.93 Å and all at 7.92 Å)", "energy_meV_per_magnetic_atom": -59}, {"order": "spins opposed in none of the Cr–Cr pairs at 3.93 Å and all at 7.92 Å", "energy_meV_per_magnetic_atom": -54}, {"order": "spins opposed in all of the Cr–Cr pairs at 3.93 Å and none at 7.92 Å", "energy_meV_per_magnetic_atom": -40}, {"order": "spins opposed in half of the Cr–Cr pairs at 3.93 Å and none at 7.92 Å", "energy_meV_per_magnetic_atom": -38}, {"order": "parallel spins", "energy_meV_per_magnetic_atom": 0}]}, "structure": {"cell": {"a": 3.937, "c": 7.894}, "sites": [["Cr", "1a", 0, 0, 0], ["Pt", "1c", 0.5, 0.5, 0], ["Pt", "1d", 0.5, 0.5, 0.5], ["Pt", "4i", 0, 0.5, 0.2387], ["Au", "1b", 0, 0, 0.5]], "relaxed_in": "r²SCAN", "starting_structure": "a calculated one from the Alexandria database"}, "ground_state": {"method": "r²SCAN", "program": "dft", "energy_above_hull_meV_per_atom": 23}, "notes_on_the_results": {"notes": ["By their coarse meshes of k-points, the list's energies can be several meV off.", "Spins are opposed in all of the Cr–Cr pairs at 3.94 Å and in none at 5.57 Å. The spins form alternating (111) layers, 2.6 Å apart.", "This is the lowest state found from seven collinear starts. The list's distances and energies, per Cr, are from rougher runs with fewer k-points, on the structure relaxed from parallel spins. With the two compared states relaxed and with the full k-points, this state lies 48 meV per Cr below parallel spins. The list leaves out further states, from −24 up."]}}